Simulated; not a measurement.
{"formula": "BiAlTeO6", "space_group": "P312", "property": "electronic permittivity and Born charges", "method": {"name": "HSE06 perturbation theory, with the ions held, on the structure from r²SCAN", "program": "dft", "known_error": "In our tests of HSE06 on 19 crystals without moments, the electronic permittivity was typically 2% from the measured one, and at worst 35% too low."}, "notes": ["The indices and the reflectance, at normal incidence, hold well below the gap and above the vibrations, and the polarisability is by Clausius and Mossotti's relation. A single permittivity is a mean over directions, and the single index and the reflectance follow from the mean electronic permittivity. The principal indices are listed lowest first, and the birefringence is their spread.", "Tensors have x along a and y in the plane of a and b, and a Born tensor is that of the atom at its site's listed position, with a row for each direction of the field.", "The structure's stability wasn't tested in HSE06.", "The values leave out spin–orbit coupling.", "The remaining notes are on the crystal's structure and ground state.", "With spin–orbit coupling a gap in r²SCAN is usually too narrow, so it needn't be nearer the real one than the gap without."], "structure": {"cell": {"a": 5.078, "c": 5.019}, "sites": [["Bi", "1a", 0, 0, 0], ["Al", "1d", "1/3", "2/3", 0.5], ["Te", "1f", "2/3", "1/3", 0.5], ["O", "6l", 0.0024, 0.3749, 0.2893]], "relaxed_in": "r²SCAN", "starting_structure": "a calculated one from the Open Quantum Materials Database"}, "values": {"electronic_permittivity": 4.24, "refractive_index": 2.06, "principal_refractive_indices": [2.048, 2.048, 2.08], "birefringence": 0.032, "reflectance_below_the_gap": 0.12, "electronic_polarisability_Å3_per_formula_unit": 13.9, "electronic_permittivity_tensor": [[4.19, 0, 0], [0, 4.19, 0], [0, 0, 4.32]], "born_charges_e": [{"site": "Bi", "mean": 5.08, "tensor": [[4.73, 0, 0], [0, 4.73, 0], [0, 0, 5.78]]}, {"site": "Al", "mean": 3.12, "tensor": [[3.39, 0, 0], [0, 3.39, 0], [0, 0, 2.57]]}, {"site": "Te", "mean": 5.35, "tensor": [[5.32, 0, 0], [0, 5.32, 0], [0, 0, 5.41]]}, {"site": "O", "mean": -2.26, "tensor": [[-2.32, 0.2, 0.7], [0.43, -2.15, -1.01], [0.77, -0.8, -2.29]]}]}, "ground_state": {"method": "r²SCAN", "program": "dft", "energy_above_hull_meV_per_atom": 0, "magnetic_order": "none"}, "notes_on_the_results": {"notes": ["The remaining notes are on the crystal's structure and ground state.", "Without spin–orbit coupling, a wide gap in r²SCAN of an oxide of Bi is typically within about 10% of the measured edge of absorption."]}, "run_times": {"this_property": ["HSE06 single point (9 atoms, 3×3×3 k-mesh): 8 s on 16 vCPUs (AMD EPYC).", "HSE06 DFPT permittivity and Born charges with their ground state (9 atoms, 3×3×3 k-mesh, further k-points of its own for the field's response): 38 s on 16 vCPUs (AMD EPYC).", "Together these used 12 vCPU-minutes."]}}